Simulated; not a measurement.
{"material": "amorphous Al₀.₇Ti₀.₃O₁.₆₅ on monolayer WSe₂", "family": "amorphous insulators on monolayer channels", "design": {"channel": "WSe2", "host": "Al", "guest": "Ti", "share": 0.3, "nitrogen": 0}, "what": "one cell of amorphous Al₀.₇Ti₀.₃O₁.₆₅", "formula": "Al30Ti13O71", "method": "Quenched from the melt with the learned potential PET-MAD, which also gave the vibrations, and relaxed with its cell in r²SCAN (our DFT code). The gap with vibrations is from one snapshot, so its difference from the gap at rest is noisy. A gap is at Γ. It passes over one filled level for every 20 anions, and up to as many empty ones that are spread over fewer than ten atoms. The optical permittivity is from r²SCAN in VASP.", "check_against_measurements": {"summary": "This method failed its check, against 20 barriers for holes by photoemission on MoS₂ and WS₂ of one or more layers. A change of insulator was 1.31 eV off (root mean square), where 0.5 was allowed and predicting no change gives 1.28. The values were 1.0 eV off, and the worst, one each of TiO₂ and ZnO, 2.5 eV. Three changes of channel on silica were 0.95 eV off, against 0.57. Six conduction edges by internal photoemission were from 0.4 eV too low to 1.4 eV too high. These figures are from before hydrogen was tethered to the anions in the melt. The channel's gap, which the barrier for electrons subtracts, is unchecked, as are the density, the permittivity and the bonds.", "properties": {}}, "caveats": ["By our own rule, a cell is partly crystallised if its cations' strongest Bragg peak is over half a perfect crystal's. Glassy ones have 0.15 to 0.4 of it, and some lie between.", "The hybrid's gaps of these glasses can miss those of real films by about 2 eV either way. Silica's is 9.9 eV against a measured 8.9 (Afanas'ev and Stesmans, 2000)."], "quench_ps": 14.7, "partly_crystallised": false, "density_g_cm3": 3.116, "optical_permittivity_zz": 3.345, "gap_ev": {"r2scan": 3.578, "hse06": 4.911, "dielectric_dependent_pbe0": 6.199, "dielectric_dependent_pbe0_with_vibrations": 6.059}, "cations": {"Al": {"anions_around": 4.467, "median_bond_angstrom": 1.804}, "Ti": {"anions_around": 5.385, "median_bond_angstrom": 1.933}}, "largest_force_left_ev_angstrom": 0.053, "structure_from_learned_potential": {"lattice_angstrom": [[11.114, 0.0, 0.0], [0.0, 11.114, 0.0], [0.0, 0.0, 11.114]], "sites_fractional": [["O", 0.8014, 0.3604, 0.9485], ["Al", 0.0633, 0.1572, 0.2002], ["O", 0.1499, 0.1789, 0.0617], ["O", 0.3972, 0.1086, 0.0871], ["Al", 0.7708, 0.1595, 0.1231], ["O", 0.4412, 0.5991, 0.9874], ["Ti", 0.2407, 0.909, 0.3188], ["Ti", 0.498, 0.8707, 0.7541], ["Al", 0.8534, 0.1904, 0.689], ["O", 0.2007, 0.3795, 0.6726], ["O", 0.5966, 0.7189, 0.5174], ["Al", 0.4664, 0.3736, 0.3728], ["O", 0.1568, 0.2561, 0.2893], ["Ti", 0.8535, 0.064, 0.4083], ["O", 0.6961, 0.5415, 0.3101], ["Ti", 0.9495, 0.472, 0.0654], ["Al", 0.7025, 0.6431, 0.1827], ["Al", 0.2208, 0.5298, 0.7145], ["O", 0.7246, 0.9435, 0.4377], ["Ti", 0.687, 0.9109, 0.2697], ["O", 0.9833, 0.2361, 0.7677], ["O", 0.7898, 0.8537, 0.8739], ["O", 0.8637, 0.3847, 0.42], ["O", 0.7598, 0.7704, 0.2567], ["O", 0.9538, 0.1807, 0.3259], ["Ti", 0.6407, 0.1241, 0.8855], ["O", 0.8448, 0.1493, 0.5384], ["O", 0.4371, 0.815, 0.9469], ["Ti", 0.4541, 0.9899, 0.1959], ["O", 0.6175, 0.1856, 0.0535], ["O", 0.6095, 0.2736, 0.8275], ["Al", 0.954, 0.653, 0.713], ["O", 0.3405, 0.5212, 0.8173], ["O", 0.9471, 0.5276, 0.6095], ["O", 0.4314, 0.8916, 0.5818], ["O", 0.1162, 0.0106, 0.2432], ["O", 0.0397, 0.6184, 0.3497], ["Al", 0.3962, 0.6482, 0.2958], ["Ti", 0.8903, 0.9416, 0.977], ["O", 0.4266, 0.291, 0.237], ["O", 0.4622, 0.5341, 0.3911], ["Al", 0.2056, 0.3199, 0.5205], ["Al", 0.7215, 0.3891, 0.8132], ["O", 0.3643, 0.2986, 0.9717], ["Al", 0.0077, 0.336, 0.3474], ["Al", 0.1307, 0.2377, 0.7127], ["Ti", 0.2961, 0.796, 0.5687], ["O", 0.3408, 0.8718, 0.167], ["O", 0.1608, 0.9082, 0.6865], ["O", 0.6106, 0.3408, 0.4117], ["O", 0.1288, 0.7954, 0.2419], ["Al", 0.7337, 0.3846, 0.3289], ["O", 0.1849, 0.8971, 0.475], ["O", 0.0425, 0.3822, 0.9602], ["Al", 0.8254, 0.4373, 0.5643], ["Al", 0.5235, 0.7209, 0.0472], ["O", 0.9091, 0.6406, 0.8777], ["O", 0.591, 0.7376, 0.7808], ["O", 0.9633, 0.9313, 0.4081], ["Al", 0.3045, 0.2131, 0.3114], ["Al", 0.1286, 0.6367, 0.217], ["O", 0.3391, 0.7669, 0.396], ["Al", 0.4779, 0.259, 0.0863], ["Al", 0.0065, 0.8941, 0.2556], ["O", 0.5866, 0.9291, 0.1289], ["O", 0.9348, 0.1834, 0.0922], ["O", 0.7647, 0.0626, 0.2518], ["O", 0.7881, 0.5271, 0.104], ["O", 0.9186, 0.8974, 0.1278], ["O", 0.3521, 0.7597, 0.7351], ["Ti", 0.7875, 0.9123, 0.7143], ["O", 0.6937, 0.5266, 0.5607], ["Al", 0.6101, 0.5807, 0.4365], ["Al", 0.7025, 0.3959, 0.0658], ["O", 0.7438, 0.308, 0.1923], ["O", 0.6764, 0.7004, 0.024], ["O", 0.989, 0.0516, 0.8965], ["O", 0.9293, 0.9512, 0.6538], ["O", 0.6952, 0.5465, 0.7994], ["Al", 0.0678, 0.6824, 0.9284], ["O", 0.8064, 0.7303, 0.6867], ["Al", 0.28, 0.1515, 0.9749], ["Al", 0.0427, 0.8911, 0.5583], ["O", 0.5266, 0.0139, 0.8369], ["Al", 0.421, 0.4476, 0.9452], ["O", 0.7626, 0.0847, 0.767], ["Al", 0.6681, 0.6508, 0.6616], ["O", 0.1463, 0.1839, 0.5681], ["O", 0.7913, 0.3378, 0.6806], ["O", 0.5474, 0.4066, 0.0437], ["O", 0.6348, 0.9175, 0.6482], ["Al", 0.2971, 0.8531, 0.0152], ["O", 0.2746, 0.5898, 0.2218], ["O", 0.2499, 0.9824, 0.9432], ["Al", 0.5806, 0.8826, 0.4977], ["O", 0.0457, 0.6139, 0.0779], ["O", 0.1878, 0.1637, 0.8389], ["O", 0.1009, 0.4166, 0.4532], ["O", 0.2317, 0.6149, 0.5727], ["Ti", 0.1215, 0.9663, 0.8329], ["O", 0.038, 0.8412, 0.905], ["O", 0.5293, 0.9236, 0.3446], ["Al", 0.3559, 0.6752, 0.8742], ["O", 0.9886, 0.4126, 0.2052], ["O", 0.5277, 0.6834, 0.2033], ["Al", 0.7507, 0.6861, 0.881], ["O", 0.2265, 0.7227, 0.9614], ["O", 0.0241, 0.7335, 0.5815], ["O", 0.3422, 0.3022, 0.444], ["Ti", 0.0727, 0.586, 0.4981], ["O", 0.3343, 0.0555, 0.3191], ["O", 0.7712, 0.0547, 0.9957], ["Ti", 0.0249, 0.2209, 0.9509], ["O", 0.1046, 0.6132, 0.7842]]}, "structure_after_r2scan": {"lattice_angstrom": [[11.347, -0.067, -0.084], [-0.067, 11.033, 0.122], [-0.084, 0.122, 10.93]], "sites_fractional": [["O", 0.7953, 0.3514, 0.9502], ["Al", 0.065, 0.1615, 0.2065], ["O", 0.1491, 0.1865, 0.0661], ["O", 0.396, 0.1112, 0.0866], ["Al", 0.7755, 0.1596, 0.124], ["O", 0.4452, 0.607, 0.9909], ["Ti", 0.2449, 0.9128, 0.314], ["Ti", 0.4954, 0.8704, 0.7474], ["Al", 0.8478, 0.1905, 0.6866], ["O", 0.1978, 0.3809, 0.6709], ["O", 0.5988, 0.7196, 0.5109], ["Al", 0.4703, 0.3668, 0.3797], ["O", 0.1604, 0.257, 0.2967], ["Ti", 0.8582, 0.0561, 0.4165], ["O", 0.6916, 0.5309, 0.3051], ["Ti", 0.9508, 0.4775, 0.0644], ["Al", 0.7017, 0.6377, 0.1782], ["Al", 0.218, 0.5297, 0.7185], ["O", 0.7308, 0.9308, 0.4341], ["Ti", 0.6933, 0.9072, 0.2652], ["O", 0.9792, 0.2359, 0.7613], ["O", 0.7909, 0.85, 0.8763], ["O", 0.8609, 0.3844, 0.4222], ["O", 0.7568, 0.7636, 0.2564], ["O", 0.9588, 0.1781, 0.3337], ["Ti", 0.6412, 0.1183, 0.8885], ["O", 0.8272, 0.1562, 0.5321], ["O", 0.4353, 0.8211, 0.9402], ["Ti", 0.4625, 0.9919, 0.1922], ["O", 0.6143, 0.1741, 0.0625], ["O", 0.6071, 0.2662, 0.8267], ["Al", 0.9521, 0.6504, 0.7169], ["O", 0.3393, 0.5248, 0.8199], ["O", 0.9441, 0.5274, 0.6114], ["O", 0.4388, 0.8894, 0.5732], ["O", 0.1202, 0.0117, 0.2446], ["O", 0.0392, 0.6287, 0.3494], ["Al", 0.4001, 0.6389, 0.2905], ["Ti", 0.8882, 0.9386, 0.9798], ["O", 0.4294, 0.2898, 0.2394], ["O", 0.4671, 0.5283, 0.3933], ["Al", 0.2038, 0.323, 0.5139], ["Al", 0.7151, 0.3847, 0.814], ["O", 0.3653, 0.3054, 0.975], ["Al", 0.0011, 0.3368, 0.3534], ["Al", 0.1234, 0.2397, 0.708], ["Ti", 0.3093, 0.782, 0.5514], ["O", 0.3452, 0.876, 0.1666], ["O", 0.1307, 0.9446, 0.6909], ["O", 0.6104, 0.3268, 0.4174], ["O", 0.1377, 0.7971, 0.2351], ["Al", 0.7295, 0.3742, 0.3345], ["O", 0.1931, 0.8821, 0.4797], ["O", 0.0337, 0.3879, 0.956], ["Al", 0.823, 0.4395, 0.5658], ["Al", 0.5288, 0.7371, 0.0487], ["O", 0.9126, 0.6363, 0.8826], ["O", 0.5814, 0.7346, 0.7707], ["O", 0.9724, 0.9255, 0.406], ["Al", 0.3059, 0.2141, 0.3124], ["Al", 0.1336, 0.6367, 0.2189], ["O", 0.3509, 0.7597, 0.389], ["Al", 0.4813, 0.258, 0.0866], ["Al", 0.0143, 0.8901, 0.2554], ["O", 0.5793, 0.9082, 0.1215], ["O", 0.9375, 0.1835, 0.0961], ["O", 0.774, 0.0581, 0.254], ["O", 0.7924, 0.5285, 0.1003], ["O", 0.9177, 0.8909, 0.1334], ["O", 0.3474, 0.7636, 0.729], ["Ti", 0.7841, 0.9136, 0.7102], ["O", 0.6948, 0.5281, 0.5577], ["Al", 0.6124, 0.5831, 0.4301], ["Al", 0.7057, 0.3972, 0.0676], ["O", 0.7462, 0.3045, 0.1949], ["O", 0.6749, 0.698, 0.0206], ["O", 0.9823, 0.0556, 0.9016], ["O", 0.9093, 0.9532, 0.6246], ["O", 0.6943, 0.5442, 0.8021], ["Al", 0.0735, 0.6859, 0.9292], ["O", 0.8031, 0.7265, 0.6935], ["Al", 0.2766, 0.1606, 0.9789], ["Al", 0.0434, 0.8933, 0.5591], ["O", 0.5305, 0.0126, 0.8336], ["Al", 0.4236, 0.4554, 0.9504], ["O", 0.7645, 0.0811, 0.7693], ["Al", 0.666, 0.6497, 0.6605], ["O", 0.1397, 0.1878, 0.5626], ["O", 0.7862, 0.3374, 0.6827], ["O", 0.5532, 0.4055, 0.042], ["O", 0.6355, 0.9219, 0.645], ["Al", 0.3007, 0.8588, 0.0117], ["O", 0.2737, 0.5829, 0.2254], ["O", 0.2509, 0.9917, 0.9464], ["Al", 0.5841, 0.8837, 0.4942], ["O", 0.0521, 0.6148, 0.0791], ["O", 0.1779, 0.1745, 0.8446], ["O", 0.0963, 0.4221, 0.4526], ["O", 0.2278, 0.6143, 0.5709], ["Ti", 0.1152, 0.9781, 0.8441], ["O", 0.0357, 0.8436, 0.9122], ["O", 0.5383, 0.938, 0.3408], ["Al", 0.3573, 0.6798, 0.874], ["O", 0.9891, 0.4122, 0.2065], ["O", 0.5296, 0.6797, 0.2049], ["Al", 0.7579, 0.6812, 0.8824], ["O", 0.2295, 0.728, 0.959], ["O", 0.0222, 0.7355, 0.59], ["O", 0.3424, 0.3021, 0.4477], ["Ti", 0.0688, 0.5905, 0.5009], ["O", 0.3362, 0.0549, 0.3198], ["O", 0.7711, 0.0517, 0.001], ["Ti", 0.0238, 0.2248, 0.9516], ["O", 0.1039, 0.6114, 0.787]]}, "run_times": ["r²SCAN and HSE06 on the channel in our DFT code, 2 runs (3 to 12 atoms): 24 to 45 s each on 16 vCPUs (AMD EPYC, Intel Xeon).", "melt, quench and vibrations of the glass with PET-MAD, 6 runs (114 atoms): 2,612 to 3,048 s each on 4 vCPUs (AMD EPYC).", "r²SCAN relaxation of the glass in our DFT code, 6 runs (114 atoms): 104 to 600 s each on 16 vCPUs (AMD EPYC, Intel Xeon).", "levels of the glass in our DFT code, once with HSE06 and twice with dielectric-dependent PBE0, 6 runs (114 atoms): 201 to 953 s each on 16 vCPUs (AMD EPYC).", "melt and quench of the film with PET-MAD, 16 runs (150 atoms): 995 to 2,243 s each on 4 vCPUs (AMD EPYC, Intel Xeon).", "relaxation of the sheet on the film with PET-MAD and D3, 16 runs (186 atoms): 412 to 1,109 s each on 4 vCPUs (AMD EPYC).", "r²SCAN+rVV10 relaxation of the stack in our DFT code, 16 runs (186 atoms): 77 to 430 s each on 16 vCPUs (AMD EPYC, Intel Xeon)."]}